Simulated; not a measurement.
{"formula": "Y12SnSi4S28", "space_group": "P1", "property": "band gap under pressure", "method": {"name": "r²SCAN, from cells of slightly less and more volume with the shape and atoms relaxed, at 0 K", "program": "dft", "known_error": "In our tests of r²SCAN on nine mostly stiff crystals without moments, the gap's dE/d ln V was on average 1.0 eV from the measured one and its dE/dP 7 meV per GPa, though a soft crystal's error per GPa can be many times that."}, "notes": ["The slopes leave out spin–orbit coupling, which can change them.", "The remaining notes are on the crystal's structure and ground state.", "The gap in r²SCAN is typically 20 to 30% too narrow, by our tests."], "caution": "Some of these results are doubtful; see the notes after them.", "values": {"gap_slope_with_pressure_meV_per_GPa": -3.4, "gap_slope_with_log_volume_eV": 0.24, "least_direct_gap_slope_with_log_volume_eV": null, "hydrostatic_bulk_modulus_GPa": 68.4}, "structure": {"cell": {"a": 9.852, "b": 11.456, "c": 11.383, "alpha": 120.12, "beta": 115.61, "gamma": 90.01}, "sites": [["Y", "1a", 0, 0, 0], ["Y", "1a", -0.0003, 0.5346, 0.02], ["Y", "1a", 0.0909, 0.821, 0.5885], ["Y", "1a", 0.1038, 0.3024, 0.6087], ["Y", "1a", 0.2135, 0.9355, 0.3634], ["Y", "1a", 0.2386, 0.4638, 0.3782], ["Y", "1a", 0.5014, 0.0505, 0.1004], ["Y", "1a", 0.5195, 0.5811, 0.112], ["Y", "1a", 0.6417, 0.211, 0.8691], ["Y", "1a", 0.6484, 0.6973, 0.8915], ["Y", "1a", 0.7305, 0.5067, 0.4656], ["Y", "1a", 0.7418, 0.9831, 0.457], ["Sn", "1a", 0.8707, 0.2287, 0.2383], ["Si", "1a", 0.2014, 0.7518, 0.8961], ["Si", "1a", 0.2056, 0.2632, 0.9161], ["Si", "1a", 0.536, 0.3427, 0.5693], ["Si", "1a", 0.5367, 0.8466, 0.5737], ["S", "1a", 0.0199, 0.4698, 0.4844], ["S", "1a", 0.0354, 0.0056, 0.503], ["S", "1a", 0.1233, 0.1594, 0.3305], ["S", "1a", 0.1251, 0.6667, 0.336], ["S", "1a", 0.2014, 0.5718, 0.9019], ["S", "1a", 0.2044, 0.0759, 0.9092], ["S", "1a", 0.2805, 0.9379, 0.1245], ["S", "1a", 0.2931, 0.453, 0.1408], ["S", "1a", 0.3388, 0.7831, 0.807], ["S", "1a", 0.3552, 0.2986, 0.8387], ["S", "1a", 0.3914, 0.4565, 0.6531], ["S", "1a", 0.3963, 0.9648, 0.6596], ["S", "1a", 0.451, 0.8047, 0.3459], ["S", "1a", 0.4511, 0.3054, 0.3426], ["S", "1a", 0.5314, 0.1546, 0.56], ["S", "1a", 0.5417, 0.6672, 0.5834], ["S", "1a", 0.6071, 0.8225, 0.1408], ["S", "1a", 0.6246, 0.3, 0.1414], ["S", "1a", 0.7096, 0.4898, 0.9823], ["S", "1a", 0.7093, 0.9869, 0.9843], ["S", "1a", 0.7628, 0.4869, 0.7103], ["S", "1a", 0.7643, 0.9914, 0.7161], ["S", "1a", 0.7739, 0.6973, 0.3974], ["S", "1a", 0.7754, 0.1937, 0.3983], ["S", "1a", 0.9631, 0.787, 0.0718], ["S", "1a", 0.9673, 0.2744, 0.0883], ["S", "1a", 0.9775, 0.2671, 0.7765], ["S", "1a", 0.9766, 0.7544, 0.7484]], "relaxed_in": "r²SCAN", "starting_structure": "a guess, made by putting other elements into another crystal's structure, and relaxing or resizing it with learned potentials"}, "ground_state": {"method": "r²SCAN", "program": "dft", "energy_above_hull_meV_per_atom": 5, "band_gap_eV": 1.99, "band_gap_with_spin_orbit_eV": 1.99, "magnetic_order": "none"}, "notes_on_the_results": {"notes": ["With 2% less and more volume (steps of 0.02 in ln V), and the shape and atoms relaxed, the pressure changes by +1.44 and −1.30 GPa, which is a bulk modulus of 68.4 GPa. Each 1% of volume changes a by 0.29%, b by 0.43% and c by 0.32%, and the angles too.", "The r²SCAN gap changes by −6 meV when squeezed and by +4 meV when stretched, so dE/d ln V is 0.24 eV and dE/dP is −3.4 meV per GPa.", "The least direct gap is given no slope, since the cell folds the bands of a smaller one.", "A slope of under 1 eV in the volume is within the method's error, so even its sign is unsure."]}, "run_times": {"this_property": ["r²SCAN relaxation in a fixed cell, 11 runs (45 atoms, 48 k-points): from 78 s to 4.8 min (both of those: 5 steps) on 16 vCPUs, summing to 30 min.", "r²SCAN single point with band energies, 3 runs (45 atoms, 12 k-points): from 85 s (bands at 71 k-points) to 2.0 min (bands at 72 k-points) on 16 vCPUs (Intel Xeon), summing to 5.2 min.", "Together these used 9.5 vCPU-hours."]}}